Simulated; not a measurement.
{"formula": "TlAg2PdF8", "space_group": "Cmmm", "property": "refractive index and optical absorption", "method": {"name": "r²SCAN by independent particles, moved to HSE06's gap, without excitons, local fields, phonons or spin–orbit coupling", "program": "dft", "known_error": "We have no test on magnets, and in our tests on 54 other crystals with direct gaps over 1.2 eV, it missed the refractive index measured below the gap by 3% on average."}, "notes": ["Spin–orbit coupling, which is left out, may change the gap and this spectrum.", "The onsets share the error of HSE06's gap. In our one test on a magnet of a 4d or 5d metal HSE06's gap was about 2 eV wider than the measured one, and in 44 magnetic insulators of 3d metals it missed by 0.7 eV on average.", "The remaining notes are on the crystal's structure and ground state.", "r²SCAN can choose the wrong magnetic order, or give one to a crystal that really has none."], "caution": "Some of these results are doubtful; see the notes after them.", "structure": {"cell": {"a": 7.337, "b": 7.471, "c": 6.847}, "sites": [["Tl", "2a", 0, 0, 0], ["Ag", "4l", 0, 0.5, 0.2647], ["Pd", "2d", 0, 0, 0.5], ["F", "4g", 0.2876, 0, 0], ["F", "4h", 0.2663, 0, 0.5], ["F", "8n", 0, 0.1817, 0.2616]], "relaxed_in": "r²SCAN", "starting_structure": "a calculated one from the Alexandria database"}, "values": {"refractive_index_at_long_wavelengths": 2.14, "electronic_permittivity": 4.67, "refractive_index_at_589_nm": 2.94, "refractive_index_at_589_nm_by_polarisation": {"along a": 3.98, "along b": 2.66, "along c": 2.19}, "birefringence_at_long_wavelengths": 0.596, "birefringence_at_589_nm": 1.788, "abbe_number": null, "onset_of_direct_absorption_at_1_per_μm_eV": 1.72, "onset_above_band_gap_eV": 0.11, "onset_of_direct_absorption_at_10_per_μm_eV": 1.88, "direct_absorption_at_589_nm_per_μm": 27, "efficiency_of_an_ideal_solar_cell_0.5_μm_thick_by_direct_absorption_percent": 26.7}, "ground_state": {"method": "r²SCAN", "program": "dft", "energy_above_hull_meV_per_atom": 38, "magnetic_order": "antiferromagnetic"}, "notes_on_the_results": {"notes": ["Every transition is moved up by 1.07 eV, which makes the least direct gap 1.66 eV, as in HSE06. The band gap in HSE06 is 1.61 eV, and without phonons nothing is absorbed between the two.", "The transition across r²SCAN's least direct gap is forbidden or nearly so: its Kane energy 2|p|²/m is under 0.01 eV. No transition at that point up to 3.0 eV higher has a mean Kane energy of 1 eV.", "Some polarisation reaches 1 per μm at 1.70 eV, and at 1.84 eV all of them do, a spread of 0.13 eV. By axis, it is first reached at 1.70 eV along a, 1.83 eV along b and 1.76 eV along c.", "Up to 9 eV, the mean ε₂, smoothed by 0.1 eV, has 5 peaks, of which the lowest in energy and the most prominent are 6.6 at 2.1 eV, 5.2 at 2.7 eV, 2.6 at 3.6 eV and 2.8 at 6.8 eV.", "Light of 589 nm lies above the direct gap, so the index there is the real part of a complex one, which we haven't tested and which can change fast with the wavelength. The mean index doesn't rise from 656 nm to 486, where it is 2.95 and 2.12, so it has no Abbe number.", "The mean indices, the absorption, its onsets and the efficiency are from n and k averaged over the three principal polarisations, whose permittivities are the eigenvalues of the complex tensor. The electronic permittivity is the mean of those eigenvalues in the static limit, and so needn't be the mean index squared. At 589 nm the three polarisations have indices of 2.19, 2.66 and 3.98, and coefficients 4πk/λ of 7.3, 3.5 and 69 per μm. Where the polarisations differ much, a real film or powder can be far from their mean, depending on its grains' size and orientation.", "Sunlight (AM1.5G) offers 25.1 mA/cm² above the band gap of 1.61 eV, of which a film 500 nm thick on a mirror, with no reflection at its front, absorbs 22.1. With only the radiative loss of a perfect absorber with that gap, a film's efficiency would be 26.7%. That is as uncertain as the absorption near the edge.", "The shift exceeds the gap that it corrects, so the strength of the absorption near the edge is uncertain. Where that absorption is strong, the index is uncertain too, even at long wavelengths. In a magnet one shift for all transitions is crude, and those within an ion's own shell, which colour many such crystals, are missing. With Tl, spin–orbit coupling could lower the edge by anything from almost nothing to about 1.2 eV, and no value from this spectrum is corrected for that. If p, d or f levels of Tl form a band edge, spin–orbit coupling mixes them, which can brighten a weak or forbidden transition, though not one that parity forbids, and can shrink the spread between polarisations.", "The remaining notes are on the crystal's structure and ground state.", "The crystal's relaxation began in space group P-1 with 12 atoms in the primitive cell, and ended within 0.03 Å of the higher symmetry of space group Cmmm.", "Without a U, the gap in r²SCAN of a compound with moments on an open d shell can be several times too narrow."]}, "run_times": {"this_property": ["HSE06 single point with band energies (24 atoms, 3×3×3 k-mesh, bands at 9 k-points, spin-polarised): 2.2 min on 16 vCPUs (Intel Xeon).", "r²SCAN single point with independent-particle optics (24 atoms, 120 k-points, 60-point k-mesh for the optics, 213 bands, k·p interpolation between the k-points, spin-polarised): 2.6 min on 16 vCPUs (Intel Xeon).", "r²SCAN single point with independent-particle optics (24 atoms, 120 k-points, 1 k-point for the optics, 42 empty bands, spin-polarised): 51 s on 16 vCPUs (Intel Xeon).", "Together these used 90 vCPU-minutes."]}}